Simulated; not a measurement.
{"formula": "Rb3Sb2Br9", "space_group": "P2_1/c", "property": "point defect", "of": {"defect": "Sb vacancy", "site": ["Sb", "4e", 0.3179, 0.5065, 0.1547]}, "method": {"name": "r²SCAN+rVV10 supercell at one k-point, searched from several starting structures in PBEsol, corrected for its size, and set against HSE06's band edges", "program": "VASP 6.6.1, with our DFT code for the band edges and the permittivity, and pydefect 0.10.1 for the correction", "known_error": "This sort of defect wasn't checked systematically, but donors' levels deeper than 0.1 eV were 0.4 eV from measured ones on average, and anion vacancies' 0.6 eV, and localised holes were up to 0.8 eV too deep; formation energies were 0.5 eV off for Schottky and Frenkel pairs, nearly all in halides, and a like calculation of neutral oxygen vacancies was 0.8 eV off."}, "notes": ["At a charge of −1 or above, the vacancy's holes can bond the anions around it in many ways. So further starting structures brought those anions together, or moved one towards the empty site. The most promising new structures, if any, were also relaxed in r²SCAN+rVV10, and count where it finds them clearly lower. A still lower one isn't ruled out.", "The remaining notes are on the crystal's structure and ground state.", "The gap of a halide in r²SCAN+rVV10 is typically 25 to 35% too narrow, by our tests.", "With spin–orbit coupling a gap in r²SCAN+rVV10 is usually too narrow, so it needn't be nearer the real one than the gap without."], "caution": "Some of these results are doubtful; see the notes after them.", "structure": {"cell": {"a": 13.601, "b": 7.556, "c": 23.527, "beta": 124.83}, "sites": [["Rb", "4e", 0.0469, 0.0262, 0.3969], ["Rb", "4e", 0.3062, 0.5216, 0.7758], ["Rb", "4e", 0.38, 0.0182, 0.0639], ["Sb", "4e", 0.1761, 0.5071, 0.3429], ["Sb", "4e", 0.3179, 0.5065, 0.1547], ["Br", "4e", 0.0529, 0.6781, 0.7563], ["Br", "4e", 0.0935, 0.5642, 0.4204], ["Br", "4e", 0.1427, 0.1987, 0.5588], ["Br", "4e", 0.1841, 0.7009, 0.6086], ["Br", "4e", 0.2428, 0.0735, 0.7465], ["Br", "4e", 0.2942, 0.2148, 0.4132], ["Br", "4e", 0.3711, 0.7068, 0.4227], ["Br", "4e", 0.4028, 0.5566, 0.0774], ["Br", "4e", 0.477, 0.1942, 0.2207]], "relaxed_in": "r²SCAN+rVV10", "starting_structure": "a calculated one from the Materials Project"}, "values": {"host_band_gap_eV": 2.76, "stable_charges": [0, -1, -2, -3], "further_charges_may_be_stable": true, "transition_levels": [{"charges": "0/-1", "above_valence_band_eV": null, "below_conduction_band_eV": null}, {"charges": "-1/-2", "above_valence_band_eV": null, "below_conduction_band_eV": null}, {"charges": "-2/-3", "above_valence_band_eV": 1.73, "below_conduction_band_eV": 1.03, "kind": "hole localised at the defect"}], "formation_energy_with_fermi_level_at_valence_band_top_eV": {"0": null, "-1": 3.54, "-2": 4.25, "-3": 5.98}, "formation_energy_with_fermi_level_in_mid_gap_eV": 1.49, "growth_for_these_energies": {"chemical_potentials_from_elements_at_0_K_eV": {"Sb": 0.0}, "in_equilibrium_with": ["elemental Sb", "solid Rb₃SbBr₆ (structure by analogy)"]}, "unpaired_electrons": {"-1": 0, "-2": 1, "-3": 0}, "capture_of_a_carrier": {"charge_before": -2, "captures": "electron", "zero_phonon_line_eV": 1.03, "relaxation_energy_eV": 1.05, "mean_phonon_energy_meV": 13, "huang_rhys_factor": 79.8, "classical_barrier_to_nonradiative_capture_eV": 0.0, "emission_peak_if_radiative_eV": null, "emission_width_at_300_K_eV": null}}, "ground_state": {"method": "r²SCAN+rVV10", "program": "our DFT code", "energy_above_hull_meV_per_atom": 0, "magnetic_order": "none"}, "notes_on_the_results": {"notes": ["Charges from +1 to −3 were calculated, in a supercell of 112 atoms whose images lie 15.1 Å apart. There, at one mean-value k-point, away from Γ, VASP relaxed 50 defect structures with PBEsol, and then, with r²SCAN+rVV10, the best at each charge that the defect held. A relaxation stops, often at its first step in the second functional, once it is predicted to gain under 4 meV more in the first or 8 meV in the second, and that gain is counted. One that runs out of steps may have up to 50 meV left. The size correction (after Kumagai and Oba) uses a static permittivity taken as 9.6 to 10.5 by axis. In our DFT code's perturbation theory with r²SCAN a polar vibration is too near zero in frequency to fix the permittivity, and that vibration is taken as real and very soft. Of two sites it is on the one that is lowest at a charge of −3, by 0.10 eV in PBEsol. Its other charges were started only there, and on another site its levels may differ.", "Aligned by the mean electrostatic potential, HSE06's valence-band top lies 0.22 eV below r²SCAN+rVV10's, and its conduction-band bottom 0.18 eV above r²SCAN+rVV10's, whose gap is 2.36 eV with the supercell's settings. These values leave out spin–orbit coupling, which narrows the ground state's gap by 0.19 eV. Unless it is said below, a deep level stays put while those edges move, so its depth changes by that edge's shift.", "The level (0/−1) isn't settled: at a charge of 0, its hole might trap itself in so polar a crystal, and no distortion that would trap it was calculated. The level (−1/−2) isn't settled, since if the localised hole comes out too deep, it comes out too near the valence band. The crossing (−1/−3) doesn't depend on that, and lies 1.22 eV above the valence-band top. At the level (−2/−3) the hole is localised on a pair of Br that were 4.26 Å apart. Its energy is taken from the orbital that it empties, in the distorted cell with that orbital filled, since r²SCAN would spread it out, and moves with the valence-band top from r²SCAN to HSE06. It isn't known whether the defect can turn positive.", "At a charge of −3, one Rb atom nearby moves 1.4 Å towards the site, and then has 6 Br at 3.30 to 3.66 Å, while one other Rb atom moves 0.8 Å towards the site. At a charge of −1, one Br atom nearby moves 2.9 Å, into the empty site, and then has 2 Br at 2.50 to 2.64 Å. At a charge of −2 the defect has the localised hole. It is shared by two Br, which close from 4.26 to 3.11 Å and hold 50% and 45% of its orbital.", "By these energies the crystal can't form from Br₂ at 1000 K and 1 bar (−1.08 eV for Br), so the growth that needs the least of that gas is taken, whether or not it is the best.", "At a charge of −2 the defect can capture an electron from the conduction-band bottom, which frees 1.03 eV. The atoms then move, by 10.9 amu^½ Å in mass-weighted distance, and give 1.05 eV to phonons, which is more than that, so it gives off no light. Of that relaxation, 0.17 eV is the correction for the cell's size, mostly for the ions' polarisation beyond it. The motion and its forces are only those within the cell. By the forces that set off that motion, the phonons' mean energy is 13 meV, and so the Huang–Rhys factor is 80. The two states' parabolas cross 0.00 eV up, which is the classical barrier to capture without light. Any error in HSE06's gap passes into these energies. Stiff modes rule the phonons' mean energy, so the Huang–Rhys factor is a lower bound. In our tests in GaN, this method's emission peaks were 0.15 to 0.9 eV too low.", "These further numbers aren't settled. A state at a charge of 0 isn't counted, since this method can't put a further, loosely held hole on the same footing as the trapped first one. If it is counted, then by r²SCAN+rVV10's own states, at +1, 0, −1, −2 and −3, without the trapped one, (0/−1) lies 0.44 eV inside the valence band.", "Whether the perfect crystal traps a hole as deeply isn't known.", "These numbers aren't settled, and are only for information. With the Fermi level at the valence-band top, the formation energy came out at 3.38 eV or less at a charge of 0. A bound isn't a run's energy, but that of the next charge with a weakly bound carrier added. Counted from the valence-band top, the runs put the level (−1/−2) at 0.71 eV.", "With the Fermi level less than 0.77 eV below the conduction-band bottom its energy is below zero, so it would form until it had pushed the Fermi level back.", "Only the nearest neighbours are listed, so longer bonds may be left out. HSE06 often makes so wide a gap too narrow, by a few tenths of an eV or, in the widest, by over 2 eV, so levels may lie further from one edge or both than is given, and one just inside the true gap may be missed. The edges' error also passes into the formation energies of charged states, and of those with a shallow or localised carrier.", "The remaining notes are on the crystal's structure and ground state.", "The ground state's band edges weren't searched for again with spin–orbit coupling, so its gap with that may be too wide."]}, "run_times": {"this_property": ["Our DFT code, r²SCAN single point, 2 runs (56 atoms): 8 s (6 k-points) and 31 s (24 k-points) on 16 vCPUs.", "Our DFT code, r²SCAN single point with band energies, 4 runs (56 atoms): from 39 s (12 k-points, bands at 4 k-points) to 89 s (6 k-points, bands at 38 k-points) on 16 vCPUs, summing to 4.0 min.", "Our DFT code, HSE06 single point with band energies (56 atoms, 4 k-points, bands at 1 k-point): 34 min on 32 vCPUs (Intel Xeon).", "Our DFT code, r²SCAN DFPT Γ-point phonons, permittivity and Born charges with their ground state (56 atoms, 8 k-points, further k-points of its own for the field's response): 15 min on 16 vCPUs (Intel Xeon).", "pydefect, finite-size charge corrections, 60 runs: 2 to 7 s each on 4 vCPUs, summing to 2.5 min.", "Its runs, timed or not, include those on the perfect crystal, and any on an element, but not those behind its hull of competing phases."]}}